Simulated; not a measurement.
{"material": "amorphous SiO₂/largely crystalline HfO₂ with an oxide layer of 75% Y and 25% Rb", "family": "dipole layers between amorphous silica and largely crystalline hafnia", "design": {"dopant": "Y", "codopant": "Rb", "share": 25}, "added_cations_1e14_per_cm2": {"Rb": 1.81, "Y": 5.44}, "method": "Learned potentials made this structure. NEP89 quenched the two films, and PET-MAD relaxed them, and then, with every mass set to 25 u, melted the middle of the stack at 5000 K, held it at 3200 K for 4.5 ps, cooled it to 1400 K in 9 ps and then to 100 K, and relaxed it. r²SCAN at 500 eV (PAW, Γ point, dipole correction) then relaxed it for up to 12 steps, towards 0.12 eV/Å. Atoms tagged 0 stayed where the potentials put them, and those tagged 2 moved as one body. The undoped stacks' and crystalline oxides' values were calculated beforehand in the DFT code, with the same PAW files. A threshold shift is the vacuum step of a blank, which is the same stack with a layer of HfO₂, less this stack's.", "check_against_measurements": "This method missed its check: for six elements, differences between mean shifts were 0.32 V off, where 0.25 was allowed and predicting no change gives 0.44. That supports a large change's direction, and not its size. The other quantities are unchecked. No measured shift was compared for Rb. Measured with Y alone, in other stacks: −0.14 V for 0.1 nm of its oxide, and −0.22 V for 0.7 nm (Zheng et al., IEEE Transactions on Electron Devices, 2022).", "limits": "There is no silicon channel, gate metal or fixed charge, and the layer was put at the interface by hand. The potentials have no explicit long-range electrostatics. PET-MAD's energies favour large dipoles more than r²SCAN's do, so it probably exaggerates differences between layers. The slab's free faces can set its gap. The melt's height is fixed by an assumed volume for each oxide, which the added thickness mostly repeats.", "note": "This is one small glass. Its step scatters from glass to glass by 0.6 to 1.2 V, depending on the layer, so only the mean of many is a prediction. A state's shares are as the DFT code divides it among the atoms, and another division would give other shares.", "zero_of_the_shifts": "The blank only adds HfO₂ to HfO₂, which should shift nothing, yet its vacuum step lies 0.26 ± 0.05 V from that of the stack with no layer, for an unknown cause. So the zero of these shifts is unsure by about that much, and those from the blank were mostly more negative than the measured ones.", "threshold_shift_of_all_cells_V": {"mean": -1.014, "standard_error": 0.09, "cells": 125, "mean_from_the_stack_with_no_layer": -0.749}, "r2SCAN": {"vacuum_step_hafnia_less_silica_eV": -0.173, "slab_gap_eV": 3.805, "highest_filled_state_shares": {"O": 0.96, "Si": 0.0, "Hf": 0.04, "Y": 0.0, "Rb": 0.0}, "lowest_empty_state_shares": {"O": 0.56, "Si": 0.02, "Hf": 0.17, "Y": 0.23, "Rb": 0.03}, "threshold_shift_V": -0.601, "largest_force_left_eV_per_angstrom": 0.097, "dopants": {"Rb": {"effective_coordination_number": 6.42, "oxygen_bond_angstrom": 2.828, "share_of_its_oxygens_on_Si": 0.33, "share_of_its_oxygens_on_Hf": 0.67}, "Y": {"effective_coordination_number": 5.02, "oxygen_bond_angstrom": 2.246, "share_of_its_oxygens_on_Si": 0.46, "share_of_its_oxygens_on_Hf": 0.58}}, "Si_O_Si_bridges": 44, "oxygens_on_one_Si": 8, "O_O_bonds": 0}, "structure_from_the_learned_potentials": {"cell_angstrom": [10.5, 10.5, 29.0], "elements": "O O O O O O Si O O O O Si O Si O O O O O O Si Si O O O Si O O Si Si O O Si O O O Si Si O O O Si O Si O Si O O O O O Si Si Si O O Si Si O Si O Si O Si O O O Si O O O Si O O O Hf O O O Hf Hf Hf O O O Hf Hf O O O O O O O O O O O Hf O O Hf O Hf O Hf O O Hf Hf O O Hf O O Hf Hf Hf O O O O O Hf Hf Hf O O O O O O Hf O O O Hf Hf O O Hf Hf O O Y O O O O O Rb O O Y Rb Y Y Y O O O Y", "tags": "100011010110110101000100011010111101001101001011100110001101101100100010121122221211212212122221111112212112212121122112222121111212211211122212111111111111111111", "positions_angstrom": [[0.476, 6.431, 12.856], [0.661, 9.747, 8.044], [6.392, 0.08, 5.779], [7.056, 6.276, 7.669], [9.047, 10.32, 11.134], [6.694, 4.613, 9.839], [3.548, 4.322, 8.29], [1.052, 0.076, 10.391], [1.014, 5.761, 5.421], [2.368, 8.393, 9.496], [6.718, 8.944, 12.92], [2.032, 4.522, 5.72], [3.173, 6.964, 11.399], [6.349, 9.36, 9.761], [0.21, 8.219, 5.926], [8.588, 1.976, 9.358], [8.786, 9.761, 6.768], [3.657, 5.39, 9.469], [6.623, 9.384, 8.193], [3.448, 2.837, 8.938], [7.683, 5.137, 8.6], [3.428, 8.421, 10.724], [4.848, 4.446, 7.321], [6.923, 8.059, 5.843], [3.56, 4.6, 5.068], [10.393, 6.273, 9.432], [5.473, 3.827, 12.209], [0.083, 6.417, 7.832], [1.746, 9.844, 9.153], [8.781, 2.547, 7.793], [7.31, 8.224, 10.394], [2.873, 4.448, 11.831], [1.408, 10.194, 11.89], [2.902, 9.496, 11.859], [0.452, 0.403, 5.665], [7.897, 4.387, 15.091], [10.4, 6.648, 6.222], [6.131, 1.59, 6.346], [1.14, 5.426, 10.085], [8.736, 7.559, 12.517], [1.228, 3.154, 5.271], [3.961, 4.05, 12.961], [7.602, 1.926, 6.905], [0.953, 1.858, 6.232], [10.408, 7.589, 10.404], [5.069, 4.354, 5.714], [8.902, 5.685, 9.591], [4.871, 8.832, 10.21], [8.012, 4.395, 12.327], [2.431, 1.623, 6.841], [10.278, 2.245, 7.286], [1.686, 2.143, 13.872], [8.091, 1.006, 10.648], [3.51, 1.493, 8.034], [5.62, 2.829, 5.394], [5.017, 1.381, 7.5], [7.178, 7.769, 11.944], [6.696, 4.815, 11.49], [8.871, 6.285, 5.736], [2.632, 5.576, 10.71], [3.262, 2.697, 13.661], [7.275, 6.494, 6.077], [6.356, 6.359, 11.91], [10.297, 7.608, 12.017], [2.263, 4.556, 7.332], [8.531, 4.134, 7.661], [6.619, 0.377, 10.227], [10.399, 9.663, 6.598], [6.222, 5.468, 5.322], [3.064, 0.186, 8.843], [0.404, 9.064, 12.546], [7.186, 9.444, 6.658], [1.656, 1.277, 15.26], [4.05, 10.35, 23.92], [5.723, 1.949, 15.266], [9.117, 5.581, 19.853], [9.287, 2.703, 21.918], [7.547, 7.91, 23.874], [7.552, 10.352, 23.922], [5.798, 3.951, 23.502], [6.041, 2.551, 19.668], [7.549, 1.292, 22.397], [0.632, 9.761, 17.554], [7.705, 1.462, 20.138], [4.048, 2.657, 23.869], [1.046, 4.209, 17.337], [4.053, 6.537, 22.396], [9.3, 0.173, 22.108], [0.362, 6.584, 20.274], [4.047, 5.1, 23.928], [8.813, 0.454, 17.664], [2.293, 2.697, 21.917], [0.553, 5.097, 23.932], [9.295, 7.951, 21.917], [5.802, 0.174, 22.105], [3.335, 10.458, 17.203], [1.572, 6.689, 17.598], [10.217, 5.27, 16.102], [5.826, 5.856, 19.475], [7.306, 4.276, 19.686], [0.576, 3.281, 13.829], [5.802, 9.202, 23.494], [5.795, 2.7, 21.914], [10.224, 0.523, 16.136], [7.548, 5.102, 23.932], [8.122, 4.658, 17.028], [4.644, 4.058, 19.481], [0.543, 2.655, 23.873], [9.297, 3.952, 23.507], [1.987, 0.075, 18.723], [5.801, 5.421, 22.112], [2.823, 4.029, 16.434], [7.55, 6.54, 22.402], [2.468, 2.127, 18.332], [6.218, 5.267, 17.4], [2.303, 9.199, 23.495], [0.553, 6.534, 22.4], [9.372, 1.981, 18.944], [8.456, 1.114, 15.006], [2.309, 7.946, 21.91], [7.542, 2.658, 23.875], [4.057, 7.908, 23.868], [9.301, 5.424, 22.12], [2.922, 3.162, 19.926], [4.049, 1.288, 22.395], [2.204, 6.886, 19.509], [0.503, 1.151, 19.937], [5.487, 1.763, 17.919], [9.809, 4.048, 18.755], [0.558, 7.905, 23.867], [4.174, 1.557, 20.315], [2.301, 5.419, 22.11], [9.3, 9.203, 23.5], [2.858, 8.794, 19.113], [7.506, 6.64, 20.36], [0.551, 10.346, 23.926], [4.61, 8.858, 17.511], [6.97, 1.084, 16.647], [3.973, 6.367, 20.28], [2.298, 0.171, 22.106], [0.548, 1.287, 22.399], [2.299, 3.95, 23.502], [0.104, 2.338, 17.17], [5.802, 7.949, 21.91], [4.426, 5.499, 16.162], [4.27, 5.129, 14.087], [1.349, 1.017, 12.752], [1.921, 4.71, 19.138], [6.22, 9.78, 16.832], [4.109, 7.56, 16.197], [2.673, 7.807, 14.048], [5.61, 7.635, 18.661], [7.789, 1.646, 12.138], [8.584, 10.046, 13.253], [7.676, 9.204, 19.73], [7.079, 2.779, 13.762], [10.313, 7.636, 16.836], [3.714, 1.916, 16.377], [9.878, 9.214, 15.243], [8.852, 6.469, 18.045], [7.855, 2.775, 17.56], [9.739, 4.894, 13.81]]}, "structure_after_r2SCAN": {"cell_angstrom": [10.5, 10.5, 29.0], "elements": "O O O O O O Si O O O O Si O Si O O O O O O Si Si O O O Si O O Si Si O O Si O O O Si Si O O O Si O Si O Si O O O O O Si Si Si O O Si Si O Si O Si O Si O O O Si O O O Si O O O Hf O O O Hf Hf Hf O O O Hf Hf O O O O O O O O O O O Hf O O Hf O Hf O Hf O O Hf Hf O O Hf O O Hf Hf Hf O O O O O Hf Hf Hf O O O O O O Hf O O O Hf Hf O O Hf Hf O O Y O O O O O Rb O O Y Rb Y Y Y O O O Y", "tags": "100011010110110101000100011010111101001101001011100110001101101100100010121122221211212212122221111112212112212121122112222121111212211211122212111111111111111111", "positions_angstrom": [[0.558, 6.567, 12.717], [0.661, 9.747, 8.044], [6.392, 0.08, 5.779], [7.056, 6.276, 7.669], [9.042, 10.416, 11.158], [6.674, 4.657, 9.824], [3.548, 4.322, 8.29], [1.053, 0.145, 10.375], [1.014, 5.761, 5.421], [2.362, 8.425, 9.525], [6.768, 9.03, 12.942], [2.032, 4.522, 5.72], [3.226, 7.016, 11.386], [6.364, 9.41, 9.762], [0.21, 8.219, 5.926], [8.597, 2.018, 9.353], [8.786, 9.761, 6.768], [3.64, 5.426, 9.437], [6.623, 9.384, 8.193], [3.448, 2.837, 8.938], [7.683, 5.137, 8.6], [3.449, 8.481, 10.732], [4.848, 4.446, 7.321], [6.923, 8.059, 5.843], [3.56, 4.6, 5.068], [10.377, 6.325, 9.429], [5.494, 3.959, 12.188], [0.083, 6.417, 7.832], [1.736, 9.867, 9.16], [8.781, 2.547, 7.793], [7.351, 8.314, 10.41], [2.891, 4.519, 11.8], [1.441, 10.305, 11.878], [2.918, 9.571, 11.846], [0.452, 0.403, 5.665], [7.992, 4.626, 15.046], [10.4, 6.648, 6.222], [6.131, 1.59, 6.346], [1.134, 5.516, 10.094], [8.776, 7.608, 12.512], [1.228, 3.154, 5.271], [3.999, 4.213, 12.938], [7.602, 1.926, 6.905], [0.953, 1.858, 6.232], [10.354, 7.692, 10.33], [5.069, 4.354, 5.714], [8.898, 5.707, 9.586], [4.889, 8.885, 10.209], [8.046, 4.542, 12.266], [2.431, 1.623, 6.841], [10.278, 2.245, 7.286], [1.701, 2.342, 13.785], [8.075, 1.081, 10.641], [3.51, 1.493, 8.034], [5.62, 2.829, 5.394], [5.017, 1.381, 7.5], [7.217, 7.859, 11.96], [6.705, 4.929, 11.461], [8.871, 6.285, 5.736], [2.638, 5.653, 10.693], [3.29, 2.882, 13.672], [7.275, 6.494, 6.077], [6.369, 6.469, 11.885], [10.309, 7.744, 11.948], [2.263, 4.556, 7.332], [8.531, 4.134, 7.661], [6.622, 0.437, 10.19], [10.399, 9.663, 6.598], [6.222, 5.468, 5.322], [3.064, 0.186, 8.843], [0.415, 9.184, 12.508], [7.186, 9.444, 6.658], [1.617, 1.586, 15.219], [4.127, 10.91, 23.765], [5.751, 2.344, 15.194], [9.183, 6.054, 19.736], [9.363, 3.264, 21.764], [7.623, 8.47, 23.72], [7.629, 10.913, 23.768], [5.874, 4.511, 23.348], [6.13, 3.056, 19.47], [7.626, 1.853, 22.243], [0.654, 10.181, 17.474], [7.751, 1.959, 20.04], [4.124, 3.217, 23.715], [1.103, 4.596, 17.22], [4.129, 7.097, 22.242], [9.376, 0.733, 21.954], [0.418, 7.106, 20.108], [4.124, 5.66, 23.773], [8.822, 0.889, 17.596], [2.369, 3.257, 21.763], [0.629, 5.657, 23.778], [9.371, 8.511, 21.762], [5.878, 0.734, 21.951], [3.348, 10.874, 17.07], [1.675, 7.133, 17.439], [10.319, 5.647, 15.955], [5.896, 6.343, 19.368], [7.383, 4.796, 19.579], [0.587, 3.467, 13.648], [5.879, 9.762, 23.34], [5.872, 3.261, 21.76], [10.216, 0.913, 16.068], [7.624, 5.662, 23.777], [8.196, 5.033, 16.969], [4.706, 4.541, 19.223], [0.619, 3.215, 23.718], [9.373, 4.512, 23.352], [2.038, 0.497, 18.608], [5.878, 5.982, 21.958], [2.868, 4.447, 16.317], [7.626, 7.1, 22.248], [2.461, 2.584, 18.182], [6.335, 5.72, 17.27], [2.38, 9.759, 23.34], [0.63, 7.094, 22.245], [9.42, 2.425, 18.864], [8.453, 1.437, 14.937], [2.385, 8.506, 21.756], [7.619, 3.219, 23.72], [4.133, 8.468, 23.713], [9.377, 5.985, 21.965], [3.002, 3.626, 19.752], [4.126, 1.848, 22.24], [2.264, 7.307, 19.356], [0.571, 1.641, 19.814], [5.468, 2.127, 17.815], [9.839, 4.487, 18.629], [0.634, 8.465, 23.712], [4.265, 2.081, 20.162], [2.378, 5.979, 21.955], [9.377, 9.764, 23.345], [2.919, 9.224, 18.964], [7.597, 7.163, 20.195], [0.627, 10.906, 23.771], [4.609, 9.249, 17.338], [6.968, 1.478, 16.6], [4.04, 6.829, 20.134], [2.374, 0.731, 21.952], [0.625, 1.847, 22.245], [2.375, 4.511, 23.348], [0.049, 2.776, 17.02], [5.879, 8.51, 21.756], [4.535, 5.867, 16.055], [4.296, 5.349, 14.004], [1.441, 1.145, 12.715], [1.945, 5.16, 19.017], [6.222, 10.184, 16.689], [4.2, 7.929, 16.016], [2.556, 7.86, 14.033], [5.638, 8.075, 18.496], [7.749, 1.756, 12.096], [8.569, 10.234, 13.281], [7.6, 9.72, 19.624], [7.182, 2.996, 13.721], [10.375, 8.03, 16.73], [3.735, 2.318, 16.243], [9.881, 9.587, 15.157], [8.925, 6.873, 17.889], [7.762, 3.19, 17.606], [9.791, 5.123, 13.743]]}, "run_times": ["melt and quench of 2 cells with the learned potential PET-MAD, 64 runs (162 atoms): 2,376 to 4,956 s each on 4 vCPUs (AMD EPYC, Intel Xeon).", "r²SCAN relaxation, 126 runs (162 atoms): 130 to 880 s each on 16 vCPUs (AMD EPYC, Intel Xeon).", "HSE06 single point, 4 runs (162 atoms): 788 to 1,684 s each on 16 vCPUs (Intel Xeon)."]}